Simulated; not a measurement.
{"formula": "Ti2VAuN", "space_group": "P4/mmm", "property": "orbital make-up of the electronic states", "method": {"name": "r²SCAN, with Löwdin's projections of the states", "program": "our DFT code", "known_error": "In our tests on 61 crystals, our DFT code and VASP agreed within 0.05 eV on a centre and 1 point on a share nine times in ten, but another choice of orbitals often changes a share by 10 to 60% of itself, and typically moves a centre by 0.1 eV, or by 0.3 for an early metal's d and 0.7 for a metal's p."}, "notes": ["Our DFT code projects the states on free atoms' orbitals, made orthogonal by Löwdin's method, and our own script averages over energy, so counts and shares are approximate.", "A shell's centre is the mean energy of the middle 80% of its filled states, over all its element's atoms, and its marks are the means around their 10% and 90% points. Its count includes its share of the bonds, so a formally empty shell has one too.", "What a shell has below the lowest energy that is counted, as in the 2s bands of N, O and F, is left out, so its count can be short.", "Energies are from the Fermi level, and states are counted down to −12 eV. A shell may have gaps between its marks, so its centre is a mean and needn't be a level. Weight in a distant band can pull a mark far out, and the centre too.", "Densities of states are of both spins, and are converged to about 5%, except beside narrow peaks and in dips. Those at the Fermi level are averaged over about 0.1 eV, so beside a steep edge they take in its tail.", "The rest of the states lies in shells that aren't named, such as most elements' outer s, or in no orbital, as between the atoms. Most metals' empty p shells aren't projected on, so their neighbours' counts and shares take in part of that weight.", "These states are calculated without spin–orbit coupling, which would split Au 5d.", "The remaining notes are on the crystal's structure and ground state.", "r²SCAN can give a metal moments that are too large, or that the real one lacks, and can choose the wrong order."], "structure": {"cell": {"a": 4.119, "c": 3.995}, "sites": [["Ti", "2e", 0, 0.5, 0.5], ["V", "1a", 0, 0, 0], ["Au", "1c", 0.5, 0.5, 0], ["N", "1b", 0, 0, 0.5]], "relaxed_in": "r²SCAN", "starting_structure": "a calculated one from the Alexandria database"}, "values": {"filled_shells": {"Ti 3d": {"electrons_per_atom": 2.8, "centre_eV": -2.35, "lower_mark_eV": -6.0, "upper_mark_eV": -0.4}, "V 3d": {"electrons_per_atom": 3.8, "centre_eV": -1.94, "lower_mark_eV": -5.7, "upper_mark_eV": -0.6}, "Au 5d": {"electrons_per_atom": 9.5, "centre_eV": -5.33, "lower_mark_eV": -5.9, "upper_mark_eV": -4.3}, "N 2p": {"electrons_per_atom": 4.2, "centre_eV": -5.61, "lower_mark_eV": -7.1, "upper_mark_eV": -4.1}}, "states_at_the_fermi_level_per_eV_per_atom": 0.49, "mean_states_per_eV_per_atom_in_ranges_from_the_fermi_level": {"−1.5 to 0 eV": 0.83, "−0.3 to 0 eV": 0.49, "0 to 0.3 eV": 0.5, "0 to 1.5 eV": 0.93}, "shares_at_the_fermi_level_percent": {"Ti 3d": 70, "V 3d": 18, "Au 5d": 6, "N 2p": 1, "the rest": 5}, "states_at_the_fermi_level_per_eV_per_atom_of_its_element": {"Ti 3d": 0.86, "V 3d": 0.45, "Au 5d": 0.14, "N 2p": 0.034}}, "ground_state": {"method": "r²SCAN", "program": "our DFT code", "energy_above_hull_meV_per_atom": 0, "magnetic_order": "antiferromagnetic"}, "notes_on_the_results": {"notes": ["Within 1.5 eV of the Fermi level the density of states, per eV and atom and averaged over about 0.1 eV, is highest (1.44) at −1.40 eV. It stays above half of that from −1.63 to −0.73 eV, which reaches beyond those 1.5 eV. Within 1.5 eV of the Fermi level it is lowest (0.30) at −0.45 eV."]}, "run_times": {"this_property": ["Our DFT code, r²SCAN single point with density of states (10 atoms, 405 k-points, 2,304-point k-mesh for the density of states, spin-polarised): 22 s on 16 vCPUs (AMD EPYC)."]}}